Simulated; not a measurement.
{"material": "amorphous SiO₂/largely crystalline HfO₂ with an oxide layer of 75% Mo and 25% Ta", "family": "dipole layers between amorphous silica and largely crystalline hafnia", "design": {"dopant": "Ta", "codopant": "Mo", "share": 75}, "added_cations_1e14_per_cm2": {"Mo": 5.44, "Ta": 1.81}, "method": "Learned potentials made this structure. NEP89 quenched the two films, and PET-MAD relaxed them, and then, with every mass set to 25 u, melted the middle of the stack at 5000 K, held it at 3200 K for 4.5 ps, cooled it to 1400 K in 9 ps and then to 100 K, and relaxed it. r²SCAN at 500 eV (PAW, Γ point, dipole correction) then relaxed it for up to 12 steps, towards 0.12 eV/Å. Atoms tagged 0 stayed where the potentials put them, and those tagged 2 moved as one body. The undoped stacks' and crystalline oxides' values were calculated beforehand in the DFT code, with the same PAW files. A threshold shift is the vacuum step of a blank, which is the same stack with a layer of HfO₂, less this stack's.", "check_against_measurements": "This method missed its check: for six elements, differences between mean shifts were 0.32 V off, where 0.25 was allowed and predicting no change gives 0.44. That supports a large change's direction, and not its size. The other quantities are unchecked. No measured shift was compared for Mo.", "limits": "There is no silicon channel, gate metal or fixed charge, and the layer was put at the interface by hand. The potentials have no explicit long-range electrostatics. PET-MAD's energies favour large dipoles more than r²SCAN's do, so it probably exaggerates differences between layers. The slab's free faces can set its gap. The melt's height is fixed by an assumed volume for each oxide, which the added thickness mostly repeats.", "note": "This is one small glass. Its step scatters from glass to glass by 0.6 to 1.2 V, depending on the layer, so only the mean of many is a prediction. A state's shares are as the DFT code divides it among the atoms, and another division would give other shares.", "zero_of_the_shifts": "The blank only adds HfO₂ to HfO₂, which should shift nothing, yet its vacuum step lies 0.26 ± 0.05 V from that of the stack with no layer, for an unknown cause. So the zero of these shifts is unsure by about that much, and those from the blank were mostly more negative than the measured ones.", "threshold_shift_of_all_cells_V": {"mean": -0.42, "standard_error": 0.08, "cells": 127, "mean_from_the_stack_with_no_layer": -0.156}, "r2SCAN": {"vacuum_step_hafnia_less_silica_eV": -1.22, "slab_gap_eV": 2.765, "highest_filled_state_shares": {"O": 0.97, "Si": 0.0, "Hf": 0.01, "Mo": 0.03, "Ta": 0.0}, "lowest_empty_state_shares": {"O": 0.39, "Si": 0.01, "Hf": 0.02, "Mo": 0.55, "Ta": 0.03}, "threshold_shift_V": -0.455, "largest_force_left_eV_per_angstrom": 0.082, "dopants": {"Mo": {"effective_coordination_number": 3.93, "oxygen_bond_angstrom": 1.777, "share_of_its_oxygens_on_Si": 0.08, "share_of_its_oxygens_on_Hf": 0.54}, "Ta": {"effective_coordination_number": 4.77, "oxygen_bond_angstrom": 1.925, "share_of_its_oxygens_on_Si": 0.44, "share_of_its_oxygens_on_Hf": 0.22}}, "Si_O_Si_bridges": 45, "oxygens_on_one_Si": 6, "O_O_bonds": 0}, "structure_from_the_learned_potentials": {"cell_angstrom": [10.5, 10.5, 31.0], "elements": "O O O Si O O O Si Si Si O O O O Si O O O O O O O O O O Si Si O O O Si Si O Si O O Si O O O Si Si Si O Si O O Si O O O O O O O O Si O Si O O Si Si O Si O Si Si O Si O O O Hf O O Hf O O Hf O O O Hf O O Hf Hf Hf O O Hf Hf O O O Hf Hf O O O O O O O Hf O Hf Hf Hf O O O O O O O Hf O O Hf O O Hf O Hf O O O Hf Hf O Hf O O O O O O O O Hf Hf O O O Mo O O O O O O O O Mo O O O O O O O Mo Mo O Ta O Mo Mo O O Ta O O", "tags": "1001110110101101100000101001101011100010000010100111001000101100001101112212211111121222211122112122221221111212122211112211211111112121122221211111111111111111111111111111111", "positions_angstrom": [[7.456, 0.02, 12.409], [8.244, 7.063, 5.329], [1.873, 1.411, 7.148], [2.116, 4.606, 10.775], [1.653, 5.057, 12.249], [2.516, 6.06, 10.18], [1.326, 9.439, 7.417], [6.922, 6.462, 10.833], [10.243, 2.912, 9.716], [7.905, 9.722, 8.624], [7.181, 2.609, 12.454], [9.821, 8.393, 6.607], [7.826, 7.746, 11.297], [1.221, 0.593, 15.626], [4.308, 3.884, 6.537], [1.16, 10.26, 11.967], [5.835, 3.367, 10.303], [9.495, 9.501, 8.954], [7.973, 9.884, 5.413], [5.726, 4.216, 5.814], [7.394, 2.097, 5.681], [3.8, 10.243, 7.642], [10.003, 0.994, 13.37], [7.485, 3.846, 7.73], [7.395, 5.986, 9.37], [7.238, 3.66, 6.118], [0.405, 1.994, 6.897], [1.092, 3.768, 9.899], [7.025, 5.193, 11.843], [1.698, 5.361, 7.884], [4.59, 7.795, 11.949], [2.68, 9.256, 8.265], [3.462, 3.75, 10.734], [2.025, 9.111, 11.298], [10.265, 1.864, 10.95], [7.784, 0.582, 7.743], [1.443, 4.853, 6.353], [3.001, 4.612, 5.843], [3.672, 6.808, 12.866], [8.394, 4.509, 5.339], [8.338, 4.94, 8.588], [3.43, 1.327, 7.538], [1.965, 6.646, 8.823], [0.536, 7.417, 8.88], [7.07, 9.187, 11.559], [4.382, 4.26, 8.141], [9.106, 4.061, 9.717], [0.031, 8.687, 8.01], [7.431, 8.528, 7.586], [2.066, 9.544, 9.74], [3.605, 9.002, 11.539], [5.814, 8.694, 12.494], [0.649, 3.451, 6.261], [0.347, 5.81, 5.55], [7.019, 9.754, 9.99], [4.195, 2.248, 6.45], [9.213, 5.822, 5.865], [9.158, 5.789, 7.492], [6.237, 3.782, 11.858], [9.852, 1.128, 6.017], [9.575, 5.295, 14.546], [0.615, 1.242, 12.187], [8.248, 0.815, 6.19], [3.086, 7.684, 8.204], [8.273, 8.459, 6.17], [10.147, 2.132, 8.293], [2.052, 6.565, 12.851], [4.428, 3.32, 9.495], [3.798, 1.894, 9.01], [6.544, 1.218, 13.033], [1.387, 7.743, 11.932], [5.336, 6.904, 10.787], [9.258, 1.044, 23.395], [5.335, 9.881, 24.096], [6.974, 5.906, 15.966], [4.061, 2.738, 25.294], [5.534, 6.201, 23.784], [5.104, 2.42, 21.555], [9.59, 7.998, 23.041], [4.442, 4.346, 21.118], [2.737, 4.367, 20.338], [5.632, 4.034, 19.503], [2.545, 9.546, 21.127], [2.954, 7.764, 25.04], [7.831, 3.151, 18.452], [1.166, 4.414, 23.601], [5.428, 2.668, 23.753], [7.888, 1.001, 24.932], [0.497, 6.41, 23.583], [10.39, 10.144, 21.29], [7.91, 2.971, 21.103], [0.978, 8.971, 19.765], [2.714, 4.417, 24.903], [3.515, 9.719, 25.489], [9.014, 3.871, 23.161], [7.398, 6.62, 22.75], [0.096, 2.612, 23.86], [6.584, 2.217, 19.808], [6.133, 8.15, 24.585], [6.983, 5.989, 25.281], [3.92, 4.321, 23.258], [6.448, 4.387, 23.376], [5.209, 0.536, 19.729], [8.848, 9.522, 24.894], [1.26, 8.359, 24.131], [9.862, 3.585, 17.991], [8.838, 5.34, 17.58], [6.801, 4.939, 17.897], [8.162, 5.17, 21.548], [8.109, 7.623, 24.455], [9.89, 9.36, 18.561], [9.257, 2.671, 25.413], [4.764, 9.308, 17.416], [1.583, 2.747, 25.466], [1.684, 6.172, 25.344], [1.238, 0.755, 23.925], [2.003, 6.515, 21.98], [9.0, 7.285, 18.526], [3.046, 7.398, 16.432], [4.979, 6.184, 21.609], [10.345, 9.851, 23.332], [3.988, 7.791, 23.382], [7.757, 6.042, 19.726], [8.736, 0.372, 17.973], [6.272, 0.058, 25.671], [3.639, 7.748, 21.347], [5.025, 9.519, 22.025], [4.938, 1.304, 12.656], [0.483, 2.616, 21.793], [3.966, 0.517, 21.366], [1.017, 4.567, 21.221], [10.279, 4.25, 19.761], [8.02, 4.315, 24.779], [7.477, 8.836, 18.266], [6.551, 0.94, 23.367], [9.982, 5.767, 21.859], [1.379, 2.622, 17.701], [6.782, 2.754, 25.262], [9.413, 6.047, 24.791], [3.938, 0.942, 23.418], [4.139, 6.029, 25.302], [9.448, 1.503, 20.961], [2.813, 1.137, 25.064], [10.024, 1.599, 19.087], [4.94, 3.906, 12.877], [9.371, 7.576, 16.524], [2.461, 1.424, 18.327], [5.338, 6.378, 17.991], [0.1, 7.214, 19.612], [0.186, 3.014, 14.685], [2.606, 3.953, 14.516], [9.136, 10.234, 15.893], [2.738, 7.595, 19.392], [6.635, 1.26, 14.68], [4.052, 1.607, 17.537], [3.525, 6.66, 17.874], [2.934, 5.079, 17.805], [7.865, 0.579, 19.911], [1.412, 6.381, 14.314], [5.969, 3.49, 16.569], [6.646, 0.813, 17.558], [1.902, 10.234, 18.329], [9.362, 2.014, 16.656], [10.146, 1.026, 15.217], [5.821, 9.484, 18.72], [2.703, 1.668, 20.061], [5.596, 1.778, 16.213], [5.229, 8.34, 19.884], [0.917, 4.606, 14.943], [8.501, 6.568, 15.302], [4.05, 1.818, 15.025], [1.966, 2.09, 12.582], [3.637, 2.614, 13.404], [0.692, 4.766, 16.646], [8.077, 7.638, 14.073]]}, "structure_after_r2SCAN": {"cell_angstrom": [10.5, 10.5, 31.0], "elements": "O O O Si O O O Si Si Si O O O O Si O O O O O O O O O O Si Si O O O Si Si O Si O O Si O O O Si Si Si O Si O O Si O O O O O O O O Si O Si O O Si Si O Si O Si Si O Si O O O Hf O O Hf O O Hf O O O Hf O O Hf Hf Hf O O Hf Hf O O O Hf Hf O O O O O O O Hf O Hf Hf Hf O O O O O O O Hf O O Hf O O Hf O Hf O O O Hf Hf O Hf O O O O O O O O Hf Hf O O O Mo O O O O O O O O Mo O O O O O O O Mo Mo O Ta O Mo Mo O O Ta O O", "tags": "1001110110101101100000101001101011100010000010100111001000101100001101112212211111121222211122112122221221111212122211112211211111112121122221211111111111111111111111111111111", "positions_angstrom": [[7.642, 0.028, 12.468], [8.244, 7.063, 5.329], [1.873, 1.411, 7.148], [2.154, 4.654, 10.813], [1.743, 5.156, 12.299], [2.534, 6.1, 10.187], [1.326, 9.439, 7.417], [7.027, 6.504, 10.842], [10.29, 2.926, 9.728], [7.905, 9.722, 8.624], [7.309, 2.617, 12.377], [9.821, 8.393, 6.607], [7.945, 7.757, 11.368], [1.714, 1.044, 15.486], [4.308, 3.884, 6.537], [1.362, 10.358, 12.011], [5.869, 3.342, 10.265], [9.495, 9.501, 8.954], [7.973, 9.884, 5.413], [5.726, 4.216, 5.814], [7.394, 2.097, 5.681], [3.8, 10.243, 7.642], [10.253, 1.129, 13.464], [7.485, 3.846, 7.73], [7.466, 6.033, 9.372], [7.238, 3.66, 6.118], [0.405, 1.994, 6.897], [1.091, 3.862, 9.938], [7.086, 5.197, 11.803], [1.698, 5.361, 7.884], [4.727, 7.881, 11.901], [2.68, 9.256, 8.265], [3.495, 3.805, 10.709], [2.154, 9.196, 11.293], [10.448, 1.906, 10.988], [7.784, 0.582, 7.743], [1.443, 4.853, 6.353], [3.001, 4.612, 5.843], [3.835, 6.875, 12.806], [8.394, 4.509, 5.339], [8.338, 4.94, 8.588], [3.43, 1.327, 7.538], [1.965, 6.646, 8.823], [0.536, 7.417, 8.88], [7.209, 9.217, 11.609], [4.382, 4.26, 8.141], [9.105, 4.035, 9.707], [0.031, 8.687, 8.01], [7.431, 8.528, 7.586], [2.076, 9.582, 9.732], [3.747, 9.067, 11.436], [5.93, 8.75, 12.52], [0.649, 3.451, 6.261], [0.347, 5.81, 5.55], [7.084, 9.753, 10.032], [4.195, 2.248, 6.45], [9.213, 5.822, 5.865], [9.158, 5.789, 7.492], [6.337, 3.766, 11.791], [9.852, 1.128, 6.017], [9.866, 5.68, 14.661], [0.829, 1.342, 12.246], [8.248, 0.815, 6.19], [3.086, 7.684, 8.204], [8.273, 8.459, 6.17], [10.147, 2.132, 8.293], [2.222, 6.67, 12.836], [4.438, 3.322, 9.488], [3.798, 1.894, 9.01], [6.8, 1.259, 13.137], [1.525, 7.84, 11.948], [5.467, 6.996, 10.747], [10.002, 1.405, 23.594], [6.078, 10.242, 24.295], [7.477, 6.426, 16.3], [4.804, 3.099, 25.492], [6.278, 6.562, 23.982], [5.828, 2.77, 21.763], [10.336, 8.364, 23.238], [5.164, 4.715, 21.327], [3.48, 4.789, 20.524], [6.308, 4.345, 19.702], [3.253, 9.907, 21.335], [3.698, 8.125, 25.239], [8.463, 3.475, 18.631], [1.91, 4.775, 23.799], [6.172, 3.029, 23.952], [8.632, 1.362, 25.13], [1.24, 6.772, 23.782], [11.099, 10.516, 21.486], [8.623, 3.348, 21.285], [1.634, 9.336, 19.964], [3.458, 4.778, 25.102], [4.259, 10.08, 25.687], [9.746, 4.223, 23.366], [8.143, 6.983, 22.952], [0.839, 2.973, 24.059], [7.264, 2.557, 20.025], [6.877, 8.511, 24.784], [7.726, 6.35, 25.48], [4.664, 4.682, 23.456], [7.192, 4.748, 23.575], [5.884, 0.873, 19.902], [9.592, 9.884, 25.092], [2.003, 8.72, 24.329], [10.471, 3.913, 18.183], [9.434, 5.676, 17.789], [7.403, 5.256, 18.083], [8.882, 5.53, 21.753], [8.853, 7.984, 24.654], [10.565, 9.728, 18.742], [10.0, 3.032, 25.612], [5.453, 9.683, 17.507], [2.327, 3.108, 25.664], [2.428, 6.534, 25.543], [1.982, 1.116, 24.124], [2.726, 6.887, 22.192], [9.641, 7.632, 18.722], [3.652, 7.802, 16.645], [5.71, 6.553, 21.801], [11.089, 10.212, 23.531], [4.731, 8.152, 23.581], [8.426, 6.399, 19.947], [9.398, 0.728, 18.162], [7.015, 0.419, 25.87], [4.336, 8.103, 21.544], [5.754, 9.879, 22.207], [5.163, 1.254, 12.907], [1.18, 2.993, 21.973], [4.673, 0.859, 21.569], [1.725, 4.925, 21.374], [11.026, 4.63, 19.896], [8.764, 4.676, 24.977], [8.129, 9.184, 18.48], [7.295, 1.301, 23.566], [10.71, 6.104, 22.056], [2.048, 2.941, 17.918], [7.525, 3.115, 25.46], [10.156, 6.408, 24.99], [4.681, 1.303, 23.616], [4.883, 6.39, 25.501], [10.136, 1.861, 21.166], [3.557, 1.499, 25.263], [10.667, 1.978, 19.281], [5.049, 3.882, 12.819], [9.983, 7.908, 16.701], [3.16, 1.799, 18.568], [5.761, 6.518, 18.264], [0.723, 7.591, 19.832], [0.259, 3.314, 14.524], [2.818, 4.024, 14.54], [9.712, 10.531, 16.11], [3.333, 7.968, 19.607], [7.085, 1.437, 14.751], [4.749, 1.998, 17.755], [3.993, 6.973, 18.082], [3.146, 5.514, 17.965], [8.556, 0.942, 20.123], [1.728, 6.552, 14.356], [6.681, 3.787, 16.669], [7.307, 1.156, 17.703], [2.586, 10.62, 18.536], [10.014, 2.341, 16.816], [10.567, 1.343, 15.288], [6.456, 9.837, 18.855], [3.408, 2.067, 20.3], [6.2, 2.087, 16.362], [5.816, 8.683, 19.987], [1.18, 4.781, 14.902], [8.974, 7.013, 15.499], [4.571, 2.19, 15.254], [2.197, 2.149, 12.671], [3.89, 2.61, 13.581], [1.084, 4.85, 16.613], [8.504, 8.116, 14.31]]}, "run_times": ["melt and quench of 2 cells with the learned potential PET-MAD, 64 runs (175 atoms): 2,414 to 6,155 s each on 4 vCPUs (AMD EPYC, Intel Xeon).", "r²SCAN relaxation, 128 runs (175 atoms): 132 to 1,248 s each on 16 vCPUs (AMD EPYC, Intel Xeon).", "HSE06 single point, 4 runs (175 atoms): 655 to 1,782 s each on 16 vCPUs (AMD EPYC, Intel Xeon)."]}